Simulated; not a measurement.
{"formula": "GaAl3O6", "space_group": "R-3", "property": "point defect", "of": {"defect": "Ga vacancy"}, "method": {"name": "r²SCAN supercell at one k-point, searched from several starting structures in PBEsol, corrected for its size, and set against HSE06's band edges", "program": "VASP 6.6.1, with our DFT code for the band edges and the permittivity, and pydefect 0.10.1 for the correction", "known_error": "This sort of defect wasn't checked systematically, but donors' levels deeper than 0.1 eV were 0.4 eV from measured ones on average, and anion vacancies' 0.6 eV, and localised holes were up to 0.8 eV too deep; formation energies were 0.5 eV off for Schottky and Frenkel pairs, nearly all in halides, and a like calculation of neutral oxygen vacancies was 0.8 eV off."}, "notes": ["Charges from +3 to −3 were calculated, in a supercell of 80 atoms whose images lie 9.6 Å apart. There, at one mean-value k-point, away from Γ, VASP relaxed 55 defect structures with PBEsol, and then, with r²SCAN, the best at each charge that the defect held. A relaxation stops, often at its first step in the second functional, once it is predicted to gain under 4 meV more in the first or 8 meV in the second, and that gain is counted. One that runs out of steps may have up to 50 meV left. The size correction (after Kumagai and Oba) uses a static permittivity of 10.0 to 12.8 by axis.", "At a charge of −1 or above, the vacancy's holes can bond the anions around it in many ways. So further starting structures brought those anions together, or moved one towards the empty site. The most promising new structures, if any, were also relaxed in r²SCAN, and count where it finds them clearly lower. A still lower one isn't ruled out.", "The remaining notes are on the crystal's structure and ground state.", "The gap in r²SCAN is typically 20 to 30% too narrow, by our tests."], "caution": "Some of these results are doubtful; see the notes after them.", "structure": {"cell": {"a": 4.816, "c": 26.233}, "sites": [["Ga", "6c", 0, 0, 0.0722], ["Al", "6c", 0, 0, 0.1751], ["Al", "6c", 0, 0, 0.3246], ["Al", "6c", 0, 0, 0.4272], ["O", "18f", 0.0011, 0.3114, 0.1259], ["O", "18f", 0.0115, 0.7051, 0.3746]], "relaxed_in": "r²SCAN", "starting_structure": "an ordered model of a disordered alloy, made by putting other elements into a structure from the Materials Project or the Crystallography Open Database and relaxing it with the learned potential PET-OMat"}, "values": {"host_band_gap_eV": 6.88, "stable_charges": [-1, -2, -3], "further_charges_may_be_stable": true, "transition_levels": [{"charges": "-1/-2", "above_valence_band_eV": null, "below_conduction_band_eV": null}, {"charges": "-2/-3", "above_valence_band_eV": 3.2, "below_conduction_band_eV": 3.68, "kind": "hole localised at the defect"}], "formation_energy_with_fermi_level_at_valence_band_top_eV": {"-1": null, "-2": 9.27, "-3": 12.47}, "formation_energy_with_fermi_level_in_mid_gap_eV": 2.15, "growth_for_these_energies": {"favours_the_defect": "most", "chemical_potentials_from_elements_at_0_K_eV": {"Ga": -3.57}, "in_equilibrium_with": ["the phases into which the crystal would decompose, in its place", "O₂ gas at 1000 K and 1 bar", "solid Ga₂O₃ from the Materials Project"]}, "opposite_growth": {"chemical_potentials_from_elements_at_0_K_eV": {"Ga": -0.18}, "in_equilibrium_with": ["the phases into which the crystal would decompose, in its place", "solid Ga₂O₃ from the Materials Project", "solid GaO from our own calculations"], "adds_to_formation_energy_eV": 3.39}, "unpaired_electrons": {"-2": 1, "-3": 0}, "capture_of_a_carrier": {"charge_before": -2, "captures": "electron", "zero_phonon_line_eV": 3.68, "relaxation_energy_eV": 1.44, "mean_phonon_energy_meV": 79, "huang_rhys_factor": 18.3, "classical_barrier_to_nonradiative_capture_eV": 0.87, "emission_peak_if_radiative_eV": 2.24, "emission_width_at_300_K_eV": 0.83}}, "ground_state": {"method": "r²SCAN", "program": "our DFT code", "energy_above_hull_meV_per_atom": 13, "magnetic_order": "none"}, "notes_on_the_results": {"notes": ["Aligned by the mean electrostatic potential, HSE06's valence-band top lies 0.87 eV below r²SCAN's, and its conduction-band bottom 0.18 eV above r²SCAN's, whose gap is 5.83 eV with the supercell's settings. Unless it is said below, a deep level stays put while those edges move, so its depth changes by that edge's shift.", "The level (−1/−2) isn't given: a further hole may well be held like the one before it, but this method can't show how deeply. At the level (−2/−3) the hole is localised on a single O (one with 3 Al neighbours). Its energy is taken from the orbital that it empties, in the distorted cell with that orbital filled, since r²SCAN would spread it out, and moves with the valence-band top from r²SCAN to HSE06. It isn't known whether the defect can turn positive.", "At a charge of −3, its 6 nearest O (at first 1.91 to 2.06 Å away) move about 0.1 Å outwards. At a charge of −2 the defect has the localised hole. 78% of its orbital is on one O, with 10% on another O nearby. The first O's 3 bonds to Al, of 1.76 to 1.84 Å, lengthen by 0.11 Å.", "These energies put the crystal 13 meV per atom above its competing phases of other formulas, which is within the functional's error, so it is taken as level with them, which narrows the chemical potentials' range or fixes them.", "At a charge of −2 the defect can capture an electron from the conduction-band bottom, which frees 3.68 eV. The atoms then move, by 1.4 amu^½ Å in mass-weighted distance, and give 1.44 eV to phonons, so the emission peaks at 2.24 eV. Of that relaxation, 0.47 eV is the correction for the cell's size, mostly for the ions' polarisation beyond it. The motion and its forces are only those within the cell. By the forces that set off that motion, the phonons' mean energy is 79 meV, and so the Huang–Rhys factor is 18. That makes the band 0.79 eV wide at half its height in the cold, and 0.83 eV at 300 K. The two states' parabolas cross 0.87 eV up, which is the classical barrier to capture without light. Any error in HSE06's gap passes into these energies. Stiff modes rule the phonons' mean energy, so the Huang–Rhys factor is a lower bound. The electron is taken from its band's edge, though by this method it first traps itself in this crystal, by perhaps 0.16 eV, which would lower the zero-phonon line by as much. In our tests in GaN, this method's emission peaks were 0.15 to 0.9 eV too low.", "These further numbers aren't settled. States at a charge of +3, +2, +1, 0 and −1 aren't counted, since this method can't put a further, loosely held hole on the same footing as the trapped first one. If they are counted, then by r²SCAN's own states, at +3, +2, +1, 0, −1, −2 and −3, without the trapped one, (+3/+2) lies 0.17 eV above the valence-band top, (+2/+1) lies 1.05 eV above the valence-band top, (+1/0) lies 1.16 eV above the valence-band top, (0/−1) lies 1.61 eV above the valence-band top and (−1/−2) lies 2.08 eV above the valence-band top.", "With the Fermi level at the valence-band top, Al on Ga's site and a distant vacancy of Al together cost 6.3 eV less, so there this vacancy may turn into such a pair. By this method a hole also traps itself in the perfect crystal, by 0.88 eV, so no more than the rest of its depth binds it to the defect. Whether a charge more positive than −1 is stable isn't known, since that turns on an energy that this method can't give.", "These numbers aren't settled, and are only for information. With the Fermi level at the valence-band top, the formation energy came out at 8.80 eV or less at a charge of 0 and 9.02 eV or less at −1. A bound isn't a run's energy, but that of the next charge with a weakly bound carrier added.", "O₂ is taken as no richer than at 1000 K and 1 bar, and all else is at 0 K. With the Fermi level less than 2.72 eV below the conduction-band bottom its energy is below zero, so it would form until it had pushed the Fermi level back.", "The size correction reaches 2.7 eV, so the energy at a charge of −3 is less sure. HSE06 often makes so wide a gap too narrow, by a few tenths of an eV or, in the widest, by over 2 eV, so levels may lie further from one edge or both than is given, and one just inside the true gap may be missed. The edges' error also passes into the formation energies of charged states, and of those with a shallow or localised carrier."]}, "run_times": {"this_property": ["Our DFT code, r²SCAN single point (20 atoms, 50 k-points): 4 s on 4 vCPUs (AMD EPYC 9R45).", "Our DFT code, HSE06 single point with band energies (20 atoms, 32 k-points, bands at 1 k-point): 32 s on 16 vCPUs (AMD EPYC).", "Our DFT code, r²SCAN single point with band energies (20 atoms, 108 k-points, bands at 4 k-points): 10 s on 4 vCPUs (AMD EPYC).", "Our DFT code, r²SCAN DFPT Γ-point phonons, permittivity and Born charges with their ground state (20 atoms, 50 k-points, further k-points of its own for the field's response): 23 s on 16 vCPUs (AMD EPYC).", "pydefect, finite-size charge corrections, 70 runs: 2 to 4 s each on 4 vCPUs, summing to 2.6 min.", "Its runs, timed or not, include those on the perfect crystal, and any on an element, but not those behind its hull of competing phases."]}}